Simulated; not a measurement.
{"formula": "Ba3In7Sn4", "space_group": "C2/m", "property": "orbital make-up of the electronic states", "method": {"name": "r²SCAN, with Löwdin's projections of the states", "program": "our DFT code", "known_error": "In our tests on 61 crystals, our DFT code and VASP agreed within 0.05 eV on a centre and 1 point on a share nine times in ten, but another choice of orbitals often changes a share by 10 to 60% of itself, and typically moves a centre by 0.1 eV, or by 0.3 for an early metal's d and 0.7 for a metal's p."}, "notes": ["Our DFT code projects the states on free atoms' orbitals, made orthogonal by Löwdin's method, and our own script averages over energy, so counts and shares are approximate.", "A shell's centre is the mean energy of the middle 80% of its filled states, over all its element's atoms, and its marks are the means around their 10% and 90% points. Its count includes its share of the bonds, so a formally empty shell has one too.", "Energies are from the Fermi level, and states are counted down to −17 eV. A shell may have gaps between its marks, so its centre is a mean and needn't be a level. Weight in a distant band can pull a mark far out, and the centre too.", "Densities of states are of both spins, and are converged to about 5%, except beside narrow peaks and in dips. Those at the Fermi level are averaged over about 0.1 eV, so beside a steep edge they take in its tail.", "The rest of the states lies in shells that aren't named, such as most elements' outer s, or in no orbital, as between the atoms. Most metals' empty p shells aren't projected on, so their neighbours' counts and shares take in part of that weight.", "The empty d shell of Ba is projected on for the shares, and not for the counts.", "The d shell of Ba is wide enough to take in part of the neighbours' states, so its weight at the Fermi level can be too high.", "These states are calculated without spin–orbit coupling, which would split Ba 5p, In 5p and Sn 5p.", "The remaining notes are on the crystal's structure and ground state.", "r²SCAN puts grey tin, the reference for Sn, about 0.1 eV per atom too far below white tin, the metal (against the real difference in Mehl et al., arXiv:2010.07168). So a metal's formation energy can be about 0.1 eV too high for each Sn atom, as our fit to measured intermetallics also finds, with a wide scatter. That changes its energy above the hull only where elemental Sn is a competing phase."], "values": {"filled_shells": {"Ba 5p": {"electrons_per_atom": 6.0, "centre_eV": -14.31, "lower_mark_eV": -14.5, "upper_mark_eV": -14.0}, "In 5s": {"electrons_per_atom": 1.4, "centre_eV": -5.07, "lower_mark_eV": -8.6, "upper_mark_eV": -1.2}, "In 5p": {"electrons_per_atom": 2.0, "centre_eV": -3.22, "lower_mark_eV": -8.5, "upper_mark_eV": -0.7}, "Sn 5s": {"electrons_per_atom": 1.4, "centre_eV": -7.34, "lower_mark_eV": -9.2, "upper_mark_eV": -3.0}, "Sn 5p": {"electrons_per_atom": 2.9, "centre_eV": -2.78, "lower_mark_eV": -6.4, "upper_mark_eV": -0.8}}, "states_at_the_fermi_level_per_eV_per_atom": 0.37, "mean_states_per_eV_per_atom_in_ranges_from_the_fermi_level": {"−1.5 to 0 eV": 0.4, "−0.3 to 0 eV": 0.4, "0 to 0.3 eV": 0.44, "0 to 1.5 eV": 0.55}, "shares_at_the_fermi_level_percent": {"In 5p": 35, "Ba 5d": 21, "Sn 5p": 18, "In 5s": 15, "Sn 5s": 6, "the rest": 5}, "states_at_the_fermi_level_per_eV_per_atom_of_its_element": {"Ba 5d": 0.36, "In 5s": 0.11, "In 5p": 0.26, "Sn 5s": 0.074, "Sn 5p": 0.24}}, "structure": {"cell": {"a": 19.023, "b": 4.88, "c": 11.638, "beta": 126.19}, "sites": [["Ba", "2a", 0, 0, 0], ["Ba", "4i", 0.3149, 0, 0.3135], ["In", "2c", 0, 0, 0.5], ["In", "4i", 0.1537, 0, 0.4331], ["In", "4i", 0.3228, 0, 0.9606], ["In", "4i", 0.4979, 0, 0.6999], ["Sn", "4i", 0.1311, 0, 0.8594], ["Sn", "4i", 0.3456, 0, 0.7197]], "relaxed_in": "r²SCAN", "starting_structure": "a calculated one from the Alexandria database"}, "ground_state": {"method": "r²SCAN", "program": "our DFT code", "energy_above_hull_meV_per_atom": 56, "magnetic_order": "none"}, "notes_on_the_results": {"notes": ["Within 1.5 eV of the Fermi level the density of states, per eV and atom and averaged over about 0.1 eV, is highest (0.73) at the upper end of that range. Within 1.5 eV of the Fermi level it is lowest (0.32) at −0.45 eV."]}, "run_times": {"this_property": ["Our DFT code, r²SCAN single point with density of states, 2 runs (14 atoms, 8×8×8 k-mesh, 15×15×15 k-mesh for the density of states): 4.8 to 5.0 min each on 16 vCPUs (AMD EPYC).", "Of these, the runs added for the analysis of the shells (methods run: r²SCAN) used 76 vCPU-minutes.", "Of these, the runs added for the analysis of the Fermi level (methods run: r²SCAN) used 80 vCPU-minutes.", "A calculation may also rest on runs that weren't added for it."]}}